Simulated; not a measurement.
{"series": "Core levels after a step on hydroxylated hexagonal La₂O₃(0001), with 10.0 OH per nm²: first a precursor of Zr binds at O–H and loses NMe₂ as HNMe₂; and in this step the grafted group loses NMe₂ as HNMe₂ to another O–H", "what_changes": "the rest of the precursor", "about": "These values are gathered from the members' own records, and the series may have further members that aren't given here. A pair of members is compared in the methods that have both. The methods disagree on it if two put it in opposite orders, each by more than any stated margin, and it's otherwise too close to tell if one is within that margin. Signs are counted likewise. A percentage is null where the mean size is within the margin. Agreement between methods doesn't show that they're right.", "quantities": [{"quantity": "Zr 3d5/2 binding energy from the clean face's vacuum level, in eV", "methods_and_checks": ["Plane-wave PAW DFT in VASP 6.6.1, as the difference of total energies with and without a core hole, corrected on a surface for the hole's periodic images. Each functional takes the same structure, which r²SCAN+rVV10 in our DFT code relaxed, mostly from a learned potential's proposal. Each element's binding energies are tied to one measured line, so the functionals' agreement on their size shows little, and it's their changes between members that test them. The runs have a frozen core, and on our test molecules r²SCAN's 2p shifts of Al, Si, P and S were on average 6 to 7% larger than all-electron PySCF's, by up to 0.6 eV, and some metals' were off by as large a share or more. A small shift whose initial- and final-state parts nearly cancel can be off by a larger one. A member with unlike atoms of an element gives the sort that its note names. Unless the quantity names an element, that atom can be of another element from one member to the next, as the one that binds comes first. Outside metals each face has its own zero, its vacuum level, so a change of binding energy between faces includes that of their potentials, and spectra wouldn't show it as it stands. Members can differ in their site and coverage, and their own records have the known errors."], "members": [{"member": "Zr(NMe₂)₄", "note": "3d5/2 of Zr in C4H12N2Zr, bonded to 2 N, and to 3 O of the surface; its own record has a doubt; its sort is unchecked against measurements. Its energy was slow to settle, as La₂O₃'s is without a hole too.", "r²SCAN": 183.72, "HSE06": 183.71, "PBEsol": 183.43}, {"member": "ZrCp(NMe₂)₃", "note": "3d5/2 of Zr in C7H11NZr, bonded to N and 5 C, and to 3 O of the surface; its own record has a doubt; its sort is unchecked against measurements. Its energy was slow to settle, as La₂O₃'s is without a hole too.", "r²SCAN": 184.21, "HSE06": 184.15, "PBEsol": 183.92}], "agreement": {"margin": 0.1, "all methods": {"on_each_member's_sign": {"agree": 2, "disagree": 0}, "on_each_pair's_order": {"agree": 1, "disagree": 0}}, "HSE06 against r²SCAN": {"on_each_member's_sign": {"agree": 2, "disagree": 0}, "on_each_pair's_order": {"agree": 1, "disagree": 0}, "mean_difference": -0.035, "mean_absolute_difference_as_percent_of_the_mean_size": 0.0, "mean_absolute_difference_in_changes_between_members_as_percent_of_their_mean_size": 10.2}, "PBEsol against r²SCAN": {"on_each_member's_sign": {"agree": 2, "disagree": 0}, "on_each_pair's_order": {"agree": 1, "disagree": 0}, "mean_difference": -0.29, "mean_absolute_difference_as_percent_of_the_mean_size": 0.2, "mean_absolute_difference_in_changes_between_members_as_percent_of_their_mean_size": 0.0}}}, {"quantity": "N 1s binding energy from the clean face's vacuum level, in eV", "methods_and_checks": ["Plane-wave PAW DFT in VASP 6.6.1, as the difference of total energies with and without a core hole, corrected on a surface for the hole's periodic images. Each functional takes the same structure, which r²SCAN+rVV10 in our DFT code relaxed, mostly from a learned potential's proposal. Each element's binding energies are tied to one measured line, so the functionals' agreement on their size shows little, and it's their changes between members that test them. The runs have a frozen core, and on our test molecules r²SCAN's 2p shifts of Al, Si, P and S were on average 6 to 7% larger than all-electron PySCF's, by up to 0.6 eV, and some metals' were off by as large a share or more. A small shift whose initial- and final-state parts nearly cancel can be off by a larger one. A member with unlike atoms of an element gives the sort that its note names. Unless the quantity names an element, that atom can be of another element from one member to the next, as the one that binds comes first. Outside metals each face has its own zero, its vacuum level, so a change of binding energy between faces includes that of their potentials, and spectra wouldn't show it as it stands. Members can differ in their site and coverage, and their own records have the known errors."], "members": [{"member": "Zr(NMe₂)₄", "note": "1s of N in C4H12N2Zr, bonded to 2 C and Zr; its own record has a doubt; its sort is unchecked against measurements. Its energy was slow to settle, as La₂O₃'s is without a hole too.", "r²SCAN": 400.9, "HSE06": 400.95, "PBEsol": 401.04}, {"member": "ZrCp(NMe₂)₃", "note": "1s of N in C7H11NZr, bonded to 2 C and Zr; its own record has a doubt; its sort is unchecked against measurements. Its energy was slow to settle, as La₂O₃'s is without a hole too.", "r²SCAN": 400.96, "HSE06": 401.01, "PBEsol": 401.13}], "agreement": {"margin": 0.1, "all methods": {"on_each_member's_sign": {"agree": 2, "disagree": 0}, "on_each_pair's_order": {"agree": 0, "disagree": 0, "too_close_to_tell": 1}}, "HSE06 against r²SCAN": {"on_each_member's_sign": {"agree": 2, "disagree": 0}, "on_each_pair's_order": {"agree": 0, "disagree": 0, "too_close_to_tell": 1}, "mean_difference": 0.05, "mean_absolute_difference_as_percent_of_the_mean_size": 0.0, "mean_absolute_difference_in_changes_between_members_as_percent_of_their_mean_size": null}, "PBEsol against r²SCAN": {"on_each_member's_sign": {"agree": 2, "disagree": 0}, "on_each_pair's_order": {"agree": 0, "disagree": 0, "too_close_to_tell": 1}, "mean_difference": 0.155, "mean_absolute_difference_as_percent_of_the_mean_size": 0.0, "mean_absolute_difference_in_changes_between_members_as_percent_of_their_mean_size": null}}}, {"quantity": "C 1s binding energy from the clean face's vacuum level, in eV", "methods_and_checks": ["Plane-wave PAW DFT in VASP 6.6.1, as the difference of total energies with and without a core hole, corrected on a surface for the hole's periodic images. Each functional takes the same structure, which r²SCAN+rVV10 in our DFT code relaxed, mostly from a learned potential's proposal. Each element's binding energies are tied to one measured line, so the functionals' agreement on their size shows little, and it's their changes between members that test them. The runs have a frozen core, and on our test molecules r²SCAN's 2p shifts of Al, Si, P and S were on average 6 to 7% larger than all-electron PySCF's, by up to 0.6 eV, and some metals' were off by as large a share or more. A small shift whose initial- and final-state parts nearly cancel can be off by a larger one. A member with unlike atoms of an element gives the sort that its note names. Unless the quantity names an element, that atom can be of another element from one member to the next, as the one that binds comes first. Outside metals each face has its own zero, its vacuum level, so a change of binding energy between faces includes that of their potentials, and spectra wouldn't show it as it stands. Members can differ in their site and coverage, and their own records have the known errors."], "members": [{"member": "Zr(NMe₂)₄", "note": "1s of C in C4H12N2Zr, bonded to 3 H and N; its own record has a doubt; its sort is unchecked against measurements. Its energy was slow to settle, as La₂O₃'s is without a hole too.", "r²SCAN": 289.15, "HSE06": 289.18, "PBEsol": 289.09}, {"member": "ZrCp(NMe₂)₃", "note": "1s of C in C7H11NZr, bonded to 3 H and N; its own record has a doubt; its sort is unchecked against measurements. Its energy was slow to settle, as La₂O₃'s is without a hole too.", "r²SCAN": 289.01, "HSE06": 289.05, "PBEsol": 288.94}], "agreement": {"margin": 0.1, "all methods": {"on_each_member's_sign": {"agree": 2, "disagree": 0}, "on_each_pair's_order": {"agree": 1, "disagree": 0}}, "HSE06 against r²SCAN": {"on_each_member's_sign": {"agree": 2, "disagree": 0}, "on_each_pair's_order": {"agree": 1, "disagree": 0}, "mean_difference": 0.035, "mean_absolute_difference_as_percent_of_the_mean_size": 0.0, "mean_absolute_difference_in_changes_between_members_as_percent_of_their_mean_size": 7.1}, "PBEsol against r²SCAN": {"on_each_member's_sign": {"agree": 2, "disagree": 0}, "on_each_pair's_order": {"agree": 1, "disagree": 0}, "mean_difference": -0.065, "mean_absolute_difference_as_percent_of_the_mean_size": 0.0, "mean_absolute_difference_in_changes_between_members_as_percent_of_their_mean_size": 7.1}}}, {"quantity": "shift from the substrate's own line, of a surface atom that the species has changed, in eV", "methods_and_checks": ["Plane-wave PAW DFT in VASP 6.6.1, as the difference of total energies with and without a core hole, corrected on a surface for the hole's periodic images. Each functional takes the same structure, which r²SCAN+rVV10 in our DFT code relaxed, mostly from a learned potential's proposal. Each element's binding energies are tied to one measured line, so the functionals' agreement on their size shows little, and it's their changes between members that test them. The runs have a frozen core, and on our test molecules r²SCAN's 2p shifts of Al, Si, P and S were on average 6 to 7% larger than all-electron PySCF's, by up to 0.6 eV, and some metals' were off by as large a share or more. A small shift whose initial- and final-state parts nearly cancel can be off by a larger one. A member with unlike atoms of an element gives the sort that its note names. Unless the quantity names an element, that atom can be of another element from one member to the next, as the one that binds comes first. Outside metals each face has its own zero, its vacuum level, so a change of binding energy between faces includes that of their potentials, and spectra wouldn't show it as it stands. Members can differ in their site and coverage, and their own records have the known errors."], "members": [{"member": "Zr(NMe₂)₄", "note": "1s of surface O bonded to 2 La, and to Zr of the species; its own record has a doubt; its sort is unchecked against measurements. Its energy was slow to settle, as La₂O₃'s is without a hole too.", "r²SCAN": 0.37, "HSE06": 0.4, "PBEsol": 0.29}, {"member": "ZrCp(NMe₂)₃", "note": "1s of surface O bonded to 3 La, and to Zr of the species; its own record has a doubt; its sort is unchecked against measurements. Its energy was slow to settle, as La₂O₃'s is without a hole too.", "r²SCAN": 0.57, "HSE06": 0.55, "PBEsol": 0.48}], "agreement": {"margin": 0.1, "all methods": {"on_each_member's_sign": {"agree": 2, "disagree": 0}, "on_each_pair's_order": {"agree": 1, "disagree": 0}}, "HSE06 against r²SCAN": {"on_each_member's_sign": {"agree": 2, "disagree": 0}, "on_each_pair's_order": {"agree": 1, "disagree": 0}, "mean_difference": 0.005, "mean_absolute_difference_as_percent_of_the_mean_size": 5.3, "mean_absolute_difference_in_changes_between_members_as_percent_of_their_mean_size": 25.0}, "PBEsol against r²SCAN": {"on_each_member's_sign": {"agree": 2, "disagree": 0}, "on_each_pair's_order": {"agree": 1, "disagree": 0}, "mean_difference": -0.085, "mean_absolute_difference_as_percent_of_the_mean_size": 18.1, "mean_absolute_difference_in_changes_between_members_as_percent_of_their_mean_size": 5.0}}}]}